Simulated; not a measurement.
{"formula": "Li3AgAt4", "space_group": "I-42m", "property": "refractive index and optical absorption", "method": {"name": "r²SCAN with spin–orbit coupling, by independent particles, with the shift that would give HSE06's gap without the coupling, and without excitons, local fields or phonons", "program": "dft", "known_error": "In our tests it missed 15 measured gaps of compounds of Tl, Pb or Bi by 0.4 eV on average, mostly too low, and eight refractive indices were 4% too high."}, "notes": ["Each transition is smeared by 0.1 eV, which limits how well an onset is placed.", "The onsets rest on HSE06's gap, which is too narrow in such halides, and leave out excitons, which lower a real edge and so take back part of that error. In our tests on five, that gap lay from 1.5 eV under the measured edge of absorption to 0.3 above it.", "The remaining notes are on the crystal's structure and ground state.", "Nearly all the compounds of At from which the hull is built are copies of like elements' compounds, so a missing competing phase is likelier than usual.", "Spin–orbit coupling, left out unless a result names it, is strong in At. In our r²SCAN tests it raised four astatides' formation energies by 0.2 eV per At atom, lowered KAtF₄'s by as much, and narrowed the astatides' gaps by up to 0.9 eV.", "The gap in r²SCAN+rVV10 is typically 20 to 30% too narrow, by our tests.", "With spin–orbit coupling a gap in r²SCAN+rVV10 is usually too narrow, so it needn't be nearer the real one than the gap without."], "structure": {"cell": {"a": 6.592, "c": 13.171}, "sites": [["Li", "2a", 0, 0, 0], ["Li", "4d", 0, 0.5, 0.25], ["Ag", "2b", 0, 0, 0.5], ["At", "8i", 0.2444, 0.2444, 0.1275]], "relaxed_in": "r²SCAN+rVV10", "starting_structure": "a guess, made by putting other elements into another crystal's structure, with its cell estimated from like compounds, by learned potentials and a fit to DFT's volumes"}, "values": {"refractive_index_at_long_wavelengths": 2.06, "electronic_permittivity": 4.23, "refractive_index_at_589_nm": 2.19, "refractive_index_at_589_nm_by_polarisation": {"across c": 2.19, "along c": 2.18}, "birefringence_at_long_wavelengths": 0.004, "birefringence_at_589_nm": 0.007, "abbe_number": null, "onset_of_direct_absorption_at_1_per_μm_eV": 2.52, "onset_above_band_gap_eV": 0.02, "onset_of_direct_absorption_at_10_per_μm_eV": 3.77, "direct_absorption_at_589_nm_per_μm": 0, "efficiency_of_an_ideal_solar_cell_0.5_μm_thick_by_direct_absorption_percent": 11.8}, "ground_state": {"method": "r²SCAN+rVV10", "program": "dft", "energy_above_hull_meV_per_atom": 26, "magnetic_order": "none"}, "notes_on_the_results": {"notes": ["Every transition is moved up by 0.42 eV, which without the coupling would make the least direct gap 3.28 eV, as in HSE06. The coupling narrows r²SCAN's least direct gap by 0.79 eV, to 2.08 eV, which the shift makes 2.49 eV. It narrows r²SCAN's band gap by 0.79 eV, and the same change turns the 3.28 eV in HSE06 into 2.49 eV.", "The polarisations' onsets lie close together: their spread, from where one reaches 1 per μm to where all do, is 0.01 eV.", "Up to 9 eV, the mean ε₂, smoothed by 0.1 eV, has peaks of 3.4 at 4.2 eV and 6.8 at 7.0 eV.", "The mean index rises by 0.1749 from 656 to 486 nm, for an Abbe number of 6.8, which doesn't count, since the crystal absorbs at or near those wavelengths.", "Sunlight (AM1.5G) offers 6.3 mA/cm² above the band gap of 2.49 eV, of which a film 500 nm thick on a mirror, with no reflection at its front, absorbs 5.8. With only the radiative loss of a perfect absorber with that gap, a film's efficiency would be 11.8%.", "Without the coupling, by the same functional and shift, absorption would reach 1 per μm at 3.29 eV, which is 0.01 eV above its band gap of 3.28 eV; the index at 589 nm would be 2.09; the Abbe number would be 15.5; a film's efficiency would be 2.2%.", "HSE06's own gap with the coupling is 2.37 eV, where this spectrum takes 2.49."]}, "run_times": {"this_property": ["r²SCAN single point, 2 runs (8 atoms): 9 s (32 k-points) and 22 s (147 k-points) on 4 vCPUs (Intel Xeon).", "r²SCAN single point with band energies, 4 runs (8 atoms, 32 k-points): from 15 s (bands at 11 k-points) to 39 s (bands at 39 k-points) on 4 vCPUs (Intel Xeon), summing to 1.8 min.", "HSE06 single point with band energies (8 atoms, 32 k-points, bands at 3 k-points): 62 s on 16 vCPUs (Intel Xeon).", "r²SCAN+SOC single point with band energies (8 atoms, 32 k-points, with a search for the band edges over many further k-points): 54 s on 16 vCPUs (AMD EPYC).", "r²SCAN+SOC single point with independent-particle optics (8 atoms, 75 k-points, 4,800-point k-mesh for the optics, 98 empty bands): 34 min on 32 vCPUs (Intel Xeon).", "r²SCAN single point with independent-particle optics (8 atoms, 75 k-points, 4,800-point k-mesh for the optics, 49 empty bands): 6.0 min on 16 vCPUs (Intel Xeon).", "r²SCAN single point with independent-particle optics (8 atoms, 75 k-points, 49 empty bands, k·p interpolation between the k-points): 2.1 min on 4 vCPUs (Intel Xeon).", "Together these used 20 vCPU-hours."]}}